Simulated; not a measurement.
{"title": "First ligand exchange, on hydroxylated monoclinic ZrO₂(-111), with 4.5 bridging OH per nm²: Zr(MeCp)₂Me(OMe) binds at O–H and loses OMe as MeOH", "sort": "first ligand exchange", "process": "Steps of this sort occur in a precursor's half-cycle of atomic layer deposition. These molecules and this surface are one of many combinations that were calculated for comparison, and need not be a working process.", "equation": "O–H* + Zr(MeCp)₂Me(OMe) → O–Zr(MeCp)₂Me* + MeOH", "notation": "A star marks what is bound to the surface. MeCp is methylcyclopentadienyl, Me is methyl and OMe is methoxo.", "surface": "hydroxylated monoclinic ZrO₂(-111), with 4.5 bridging OH per nm²", "molecules": ["Zr(MeCp)₂Me(OMe), methoxo(methyl)bis(methylcyclopentadienyl)zirconium", "MeOH, methanol"], "series": [{"series": "on several surfaces: Zr(MeCp)₂Me(OMe) binds at X–H and loses OMe as MeOH", "what_changes": "the surface", "here": "hydroxylated monoclinic ZrO₂(-111), with 4.5 bridging OH per nm²"}, {"series": "on hydroxylated monoclinic ZrO₂(-111), with 4.5 bridging OH per nm²: a precursor of Zr binds at O–H and loses OMe as MeOH", "what_changes": "the rest of the precursor", "here": "Zr(MeCp)₂Me(OMe)"}, {"series": "on hydroxylated monoclinic ZrO₂(-111), with 4.5 bridging OH per nm²: Zr(MeCp)₂Me(OMe) binds at O–H and loses L as HL", "what_changes": "which ligand L reacts", "here": "OMe"}], "method": {"slab": "The slab was cut from the bulk crystal, with 3 trilayers, of which the lowest is held. Water was split on it, at places that were sought with the learned potential PET-MAD and ranked in r²SCAN+rVV10. Its back has the same ending, which is held too. The cell has r²SCAN+rVV10's own lattice constants. Every OH bridges two Zr, whereas half of those on the like face of HfO₂ are terminal, so the two differ in their sites as well as their cation. For this record DFT relaxed all but the 45 held atoms of the slab's 126 (Zr₃₆H₁₂O₇₈), in a periodic cell of 11.97 by 12.18 Å at 114° (1.33 nm²) that is 30 Å high. Any DFT that went into making the slab beforehand, as for its lattice constants, was done in our DFT code, another plane-wave PAW code.", "dft": "Plane-wave PAW DFT in VASP 6.6.1, with a cutoff of 500 eV, the Γ point alone, Gaussian smearing of 0.01 eV and a dipole correction. Each gas is one molecule in a box, at the same cutoff. The PAW datasets are VASP's C_GW_new, H_GW, O_GW_new and Zr_sv_GW, whose projectors are applied in real space on slabs. Structures were converged on r²SCAN+rVV10's own forces, to 0.03 eV/Å unless a doubt says otherwise, by our optimiser, in which a learned potential only chooses the next point. Each energy is then a single point from a fresh start, with its total moment held at a whole number. Where a closed shell on a slab had orbitals that polarise easily, or a narrow gap, a start with opposed moments was tried too, and a triplet if that won, if the gap was narrow or, in r²SCAN+rVV10, if one atom had filled and empty levels close together. A molecule with a small gap was tried at other total moments. Other methods began from r²SCAN+rVV10's moments, and on a slab kept an open shell's total. The lowest state is given, and that search can miss a lower one. The values in HSE06-D3(BJ), rev-vdW-DF2 and RPBE are such single points on r²SCAN+rVV10's structures, and not those methods' own minima or saddles. RPBE has no dispersion term, so can put a state that dispersion binds, as it does a large adsorbed molecule, far too high. Short launches in RPBE start each run, seed its spins, and print the charges of r²SCAN+rVV10's orbitals, which they then hold still. Their energies and forces, of which VASP can warn, aren't used.", "search": "Paths were searched with the potential PET-MAD (PET-MAD-S 1.6, learned from r²SCAN without spin), with D3(BJ) added. From 11 choices of reacting atoms it relaxed 224 poses with the bonds half made, tried to climb from 32 of them to saddles, and drove the bonds from 20 other starts, and found 26 paths, repeats included. The choices were of these sorts: at an OH bonded to two Zr, with that group's own hydrogen; at an O atom bonded to three Zr, with the proton of a neighbour, an OH bonded to two Zr; at an OH bonded to two Zr, with that group's own hydrogen, from a start that also touches an O atom bonded to three Zr. A second learned potential made 159 further searches for saddles and relaxed 200 poses of the adsorbed gas. The path that is given began as the second potential's proposal. 6 of the lowest paths were then tried in DFT. The record gives one that runs downhill from the gas if there is one, and otherwise the lowest, preferring those without side reactions. Each saddle has a negative curvature in DFT, and was followed down on both sides. A lower path, or another reaction altogether, may exist. Any barrier between the gas and the path's start wasn't searched for in DFT.", "zero_point_terms": "They are harmonic, from the vibrations of 10 atoms at and around the reacting bonds, with all the others held. Each is for r²SCAN+rVV10's own states, and needn't suit a method whose value is between others. None is given for a value whose free molecule isn't wholly among those atoms. DFT's are from central differences of 0.03 Å, which soften the turning of an X–H, so that a free H₂'s or HF's reads up to about 200i cm⁻¹. "}, "known_errors": ["This sort of step missed our check against measurements. Against 4 measured apparent activation energies, of silanes with silica's OH and of water with Al–CH₃, with zero-point terms added, r²SCAN+rVV10 was off by 0.27 eV on average (31% of their mean size), and too low in 2. On the same structures the error was 0.26 eV (30%) in HSE06-D3(BJ), 0.28 eV (33%) in rev-vdW-DF2, 0.48 eV (56%) in RPBE. Of 5 differences over 0.3 eV between those cases, r²SCAN+rVV10 had the right sign in 3, and was off by 0.45 eV (55%) on average. One reference was measured in supercritical CO₂, and one is our slope through two measured rates. No barrier of a metal precursor, or on a nitride, was checked. As a rough test of energies, one molecule's ligand exchanges in r²SCAN+rVV10 released this share of a whole cycle's measured heat, which includes the film's condensation: 72% for Al₂O₃. These checks, and any counts of repeated searches, are from calculations in our DFT code, another code. On our DFT code's structures for 81 cases, VASP's barriers and energies differed from that code's by a mean 0.016 eV in r²SCAN+rVV10 (1.4% of their mean size), by 0.009 eV or less in HSE06-D3(BJ) and RPBE (under 1%), and by 0.031 eV in rev-vdW-DF2 (3%). In the 38 quickest of 64 cases that were repeated whole, r²SCAN+rVV10's values differed by a median 0.013 eV (1%). But three of those searches ended with another path or site, and had values up to fourfold, or 1.5 eV, apart.", "In 97 random steps of this kind, searched with one potential, a second search with twice the tries found a path more than 0.1 eV lower, or one with no barrier, in 16, where barriers averaged 0.9 eV. Three slower ones hadn't ended, and neither search can find a mechanism that wasn't among its routes.", "In our DFT code, a finer k-mesh moved barriers and reaction energies by under 0.01 eV on average (under 1%), and by 0.17 eV at most.", "Energies are electronic ones, extrapolated to no smearing, with no zero-point, thermal or entropy terms and no spin–orbit coupling. They hold for this slab and coverage, and the slab's size wasn't varied for this case."], "doubts": ["Some of these results are doubtful; see the notes after them."], "reacting_bonds": {"site_and_mechanism": "at an OH bonded to two Zr, with that group's own hydrogen", "bonds_to_form": ["H126–O159", "Zr127–O118"], "bonds_to_break": ["O118–H126"], "bonds_free_to_break_or_stay": ["Zr127–O159"]}, "outcome": "One saddle was found on the path. The path's largest rise is from the adsorbed complex to the products apart.", "values": [{"quantity": "barrier", "definition": "The energy of the saddle less that of the adsorbed complex. The path itself starts 0.40 eV above the latter, and no barrier between those two was calculated.", "eV": null}, {"quantity": "saddle's energy from the gas", "definition": "The energy of the saddle less that of the reactants apart. It's negative where the saddle lies below the gas's level.", "eV": null}, {"quantity": "reverse barrier", "definition": "The energy of the saddle less that of the path's end.", "eV": null}, {"quantity": "largest rise", "definition": "Each method's own largest rise from one state to a later one, between the reactants and the products, among the states that it calculated. In r²SCAN+rVV10 it's from the adsorbed complex to the products apart.", "eV": {"r²SCAN+rVV10": 0.88, "HSE06-D3(BJ)": 0.7, "rev-vdW-DF2": 0.71, "RPBE": 1.48}, "agreement": "The slab's 3 methods with dispersion span 0.18 eV, or 20% of r²SCAN+rVV10's value.", "zero_point_term_to_add_eV": {"r²SCAN+rVV10": -0.06}}, {"quantity": "adsorption energy", "definition": "The energy of the adsorbed complex less that of the reactants apart. It's negative where the gas binds. The value includes a change of the surface's own, in which Zr103–O119 parted. Only places near the reacting sites were searched.", "eV": {"r²SCAN+rVV10": -1.8, "HSE06-D3(BJ)": -2.05, "rev-vdW-DF2": -1.44, "RPBE": 1.02}, "agreement": "The slab's 3 methods with dispersion agree on the sign, and span 0.61 eV, or 34% of r²SCAN+rVV10's value. RPBE, without dispersion, has the opposite sign to r²SCAN+rVV10."}, {"quantity": "reaction energy", "definition": "The energy of the products apart less that of the reactants apart. It's negative where the step releases energy. The surface after was relaxed from this path's end, and may not be in its lowest form.", "eV": {"r²SCAN+rVV10": -0.93, "HSE06-D3(BJ)": -1.34, "rev-vdW-DF2": -0.73, "RPBE": 0.61}, "agreement": "The slab's 3 methods with dispersion agree on the sign, and span 0.61 eV, or 66% of r²SCAN+rVV10's value. RPBE, without dispersion, has the opposite sign to r²SCAN+rVV10."}, {"quantity": "reaction energy before anything leaves", "definition": "The energy of the path's end less that of the reactants apart.", "eV": {"r²SCAN+rVV10": -1.32, "HSE06-D3(BJ)": -1.6, "rev-vdW-DF2": -0.98, "RPBE": 1.28}, "agreement": "The slab's 3 methods with dispersion agree on the sign, and span 0.62 eV, or 47% of r²SCAN+rVV10's value. RPBE, without dispersion, has the opposite sign to r²SCAN+rVV10."}, {"quantity": "desorption energy of what leaves", "definition": "The energy of the products apart less that of the path's end. It includes the surface's relaxation afterwards, and no barrier to it was searched for.", "eV": {"r²SCAN+rVV10": 0.39, "HSE06-D3(BJ)": 0.25, "rev-vdW-DF2": 0.25, "RPBE": -0.67}, "agreement": "The slab's 3 methods with dispersion agree on the sign, and span 0.14 eV, or 36% of r²SCAN+rVV10's value. RPBE, without dispersion, has the opposite sign to r²SCAN+rVV10.", "zero_point_term_to_add_eV": {"r²SCAN+rVV10": -0.06}}], "notes": ["A separate search over sites and conformers found no product of this equation alone that lies more than 0.05 eV below this path's.", "No rate is given, since the barrier or the vibrations that were calculated don't support one.", "HSE06-D3(BJ)'s exact exchange is on VASP's coarser grid (PRECFOCK = Fast). "], "states": {"about": "All of these are r²SCAN+rVV10's, unless a key names another method. An atom's number is its place in the cell, and a bonded neighbour is any atom within about 1.3 times the sum of the covalent radii, which at a saddle can be a mere contact. Energies count from the surface before the step, with any arriving gas far away. An imaginary wavenumber is from DFT's curvature along a direction that the optimiser's model gave, so its size is roughly a lower limit. Stiff vibrations are the harmonic ones above 1300 cm⁻¹, of the atoms around the reacting bonds alone. A slab's gap and edges are those of the whole thin slab at its k-points, surface states and underside included, so they aren't the material's own. Where a molecule has no bound empty level, its LUMO is a state of its box. The dipole is the whole cell's, and is positive where its positive end is on top. Bader's charges are from VASP's smooth valence density, in basins that critic2 found, and in tests lay up to 0.23 e from those of our DFT code (about 6% of Si's, and 10% of H's). Bader's charges are left out where their basins were doubtful, and on a slab with covalent bonds between like atoms, where their signs can mislead. Hirshfeld's are on another scale, and are usually several times smaller. ", "in_order": [{"state": "the surface before the step", "is": "a minimum", "lengths_Å": {"O118–H126": 0.97}, "stiff_vibrations_per_cm": [3745], "bonded_neighbours_Å": {"O118": "H126 0.97, Zr98 2.19, Zr105 2.36", "H126": "O118 0.97"}, "bader_charges_e": {"O118": -1.33, "H126": 0.63}, "hirshfeld_charges_e": {"O118": -0.4, "H126": 0.12}, "gap_eV": {"r²SCAN+rVV10": 4.43, "HSE06-D3(BJ)": 5.54}, "band_edges_from_the_vacuum_eV": {"r²SCAN+rVV10": {"highest_filled": -6.53, "lowest_empty": -2.1}, "HSE06-D3(BJ)": {"highest_filled": -7.23, "lowest_empty": -1.69}}, "dipole_e_Å": -0.01}, {"state": "the arriving gas", "is": "a molecule of ZrC₁₄H₂₀O", "lengths_Å": {"Zr127–O159": 1.95}, "stiff_vibrations_per_cm": [1462, 1477, 1485, 2955, 3011, 3029], "bonded_neighbours_Å": {"Zr127": "O159 1.95, 11 C at 2.29 to 2.59", "O159": "C158 1.39, Zr127 1.95"}, "hirshfeld_charges_e": {"O159": -0.31}, "homo_lumo_gap_eV": {"r²SCAN+rVV10": 4.14, "HSE06-D3(BJ)": 4.94}}, {"state": "the adsorbed complex", "is": "a minimum off the path, the lowest that was found with the gas whole, which may lie at another site", "energy_eV": -1.8, "lengths_Å": {"Zr127–O159": 2.24, "O159–Zr103": 2.23, "Zr127–O119": 2.29}, "stiff_vibrations_per_cm": [1451, 1475, 1501, 2971, 3028, 3052, 3749], "bonded_neighbours_Å": {"Zr103": "O82 2.12, O114 2.18, O111 2.20, O86 2.20, O107 2.21, O117 2.23, O159 2.23", "O119": "H125 0.96, Zr97 2.15, Zr127 2.29", "Zr127": "O159 2.24, O119 2.29, 11 C at 2.32 to 2.70", "O159": "C158 1.42, Zr103 2.23, Zr127 2.24"}, "hirshfeld_charges_e": {"O119": -0.35, "O159": -0.31}, "gap_eV": {"r²SCAN+rVV10": 3.69, "HSE06-D3(BJ)": 4.51}, "dipole_e_Å": 0.34, "other_bonds_since_the_reactants": "Zr103–O159 and O119–Zr127 formed, and Zr103–O119 parted"}, {"state": "the path's start", "is": "a minimum", "energy_eV": -1.4, "lengths_Å": {"H126–O159": 1.73, "Zr127–O118": 2.21, "O118–H126": 0.98, "Zr127–O159": 2.22}, "other_bonds_since_the_reactants": "Zr105–O118 parted"}, {"state": "the saddle", "is": "a saddle", "energy_eV": -1.11, "lengths_Å": {"H126–O159": 1.15, "Zr127–O118": 2.11, "O118–H126": 1.26, "Zr127–O159": 2.46}, "angles_deg": {"O118–H126–O159": 145, "Zr127–O159–H126": 69, "H126–O118–Zr127": 83, "O159–Zr127–O118": 60}, "imaginary_wavenumber_per_cm": 668, "stiff_vibrations_per_cm": [1464, 1477, 1498, 1764, 2965, 3027, 3055], "bonded_neighbours_Å": {"O118": "Zr98 2.04, Zr127 2.11", "H126": "O159 1.15, Zr127 2.31", "Zr127": "O118 2.11, O159 2.46, H126 2.31, 11 C at 2.33 to 2.64", "O159": "H126 1.15, C158 1.41, Zr127 2.46"}, "hirshfeld_charges_e": {"O118": -0.42, "H126": 0.07, "O159": -0.21}, "gap_eV": {"r²SCAN+rVV10": 3.68, "HSE06-D3(BJ)": 4.48}, "dipole_e_Å": 0.31, "other_bonds_since_the_reactants": "Zr105–C154 formed, and Zr105–O118 parted"}, {"state": "the path's end", "is": "a minimum", "energy_eV": -1.32, "lengths_Å": {"H126–O159": 0.98, "Zr127–O118": 1.98, "O118–H126": 2.2, "Zr127–O159": 2.86}, "stiff_vibrations_per_cm": [1346, 1461, 1476, 1500, 2981, 3048, 3096, 3477], "bonded_neighbours_Å": {"O118": "Zr127 1.98, Zr98 1.98", "H126": "O159 0.98", "Zr127": "O118 1.98, 11 C at 2.30 to 2.69", "O159": "H126 0.98, C158 1.42"}, "hirshfeld_charges_e": {"O118": -0.47, "H126": 0.11, "O159": -0.16}, "gap_eV": {"r²SCAN+rVV10": 3.37, "HSE06-D3(BJ)": 4.17}, "dipole_e_Å": 0.17, "other_bonds_since_the_reactants": "Zr105–O118 parted"}, {"state": "the surface after the step", "is": "a minimum", "lengths_Å": {"Zr127–O118": 1.96}, "bonded_neighbours_Å": {"O118": "Zr127 1.96, Zr98 2.01", "Zr127": "O118 1.96, 11 C at 2.30 to 2.63"}, "hirshfeld_charges_e": {"O118": -0.46}, "gap_eV": {"r²SCAN+rVV10": 3.52, "HSE06-D3(BJ)": 4.33}, "band_edges_from_the_vacuum_eV": {"r²SCAN+rVV10": {"highest_filled": -5.4, "lowest_empty": -1.88}, "HSE06-D3(BJ)": {"highest_filled": -5.81, "lowest_empty": -1.48}}, "dipole_e_Å": 0.17, "other_bonds_since_the_reactants": "Zr105–O118 parted"}, {"state": "the leaving gas", "is": "a molecule of CH₄O", "lengths_Å": {"H126–O159": 0.96}, "stiff_vibrations_per_cm": [1367, 1467, 1488, 1501, 2983, 3037, 3109, 3797], "bonded_neighbours_Å": {"H126": "O159 0.96", "O159": "H126 0.96, C158 1.42"}, "bader_charges_e": {"H126": 0.61, "O159": -1.17}, "hirshfeld_charges_e": {"H126": 0.16, "O159": -0.24}, "homo_lumo_gap_eV": {"r²SCAN+rVV10": 6.38, "HSE06-D3(BJ)": 7.05}}]}, "structures": {"about": "Positions in Å of the reacting groups and the atoms that hold them, with the vacuum along +z. The slab is periodic in its plane, so two bonded atoms may be printed a cell apart. The minima and saddles are r²SCAN+rVV10's.", "the path's start": "Zr98 -3.57 9.43 14.34; Zr105 -0.56 10.98 14.76; O118 -3.70 9.27 16.42; H126 -4.57 8.85 16.55; Zr127 -3.31 9.34 18.59; C128 -5.33 10.26 19.87; C129 -5.32 10.97 18.64; C130 -6.37 10.92 17.58; C131 -4.16 11.76 18.61; C132 -3.44 11.55 19.82; C133 -4.19 10.64 20.60; H134 -6.09 9.57 20.20; H135 -6.46 9.92 17.15; H136 -6.14 11.66 16.80; H137 -7.36 11.18 17.98; H138 -3.87 12.40 17.79; H139 -2.50 12.01 20.09; H140 -3.93 10.29 21.59; C141 -2.50 6.97 19.22; C142 -1.36 7.58 18.67; C143 -0.59 7.09 17.49; C144 -0.98 8.65 19.53; C145 -1.88 8.68 20.61; C146 -2.85 7.67 20.41; H147 -3.05 6.15 18.79; H148 -0.24 7.92 16.85; H149 -1.20 6.38 16.92; H150 0.31 6.54 17.80; H151 -0.13 9.30 19.38; H152 -1.83 9.38 21.43; H153 -3.67 7.43 21.07; C154 -1.62 10.61 17.47; H155 -1.02 9.84 16.99; H156 -2.20 11.21 16.76; H157 -1.00 11.27 18.08; C158 -5.91 7.32 18.75; O159 -4.92 7.94 17.98; H160 -6.81 7.95 18.85; H161 -5.57 7.07 19.76; H162 -6.23 6.38 18.27", "the saddle": "Zr98 -3.59 9.43 14.47; Zr105 -0.55 10.98 14.74; O118 -3.66 9.35 16.50; H126 -4.62 8.68 16.99; Zr127 -3.14 9.56 18.54; C128 -5.16 10.48 19.79; C129 -5.12 11.23 18.58; C130 -6.15 11.24 17.50; C131 -3.94 11.99 18.60; C132 -3.25 11.73 19.82; C133 -4.04 10.83 20.57; H134 -5.95 9.81 20.09; H135 -6.13 10.30 16.93; H136 -5.96 12.07 16.82; H137 -7.16 11.35 17.90; H138 -3.61 12.64 17.80; H139 -2.31 12.17 20.12; H140 -3.81 10.45 21.55; C141 -2.51 7.13 19.09; C142 -1.30 7.67 18.62; C143 -0.49 7.17 17.47; C144 -0.91 8.69 19.54; C145 -1.86 8.73 20.58; C146 -2.88 7.79 20.29; H147 -3.07 6.35 18.59; H148 -0.13 7.99 16.83; H149 -1.08 6.44 16.91; H150 0.40 6.64 17.82; H151 -0.02 9.30 19.47; H152 -1.82 9.39 21.44; H153 -3.76 7.59 20.88; C154 -1.43 10.73 17.49; H155 -0.87 9.93 16.99; H156 -1.98 11.38 16.80; H157 -0.75 11.35 18.08; C158 -6.32 7.86 18.26; O159 -4.97 8.05 17.89; H160 -6.94 8.76 18.13; H161 -6.37 7.57 19.32; H162 -6.77 7.04 17.69", "the path's end": "Zr98 -3.57 9.47 14.49; Zr105 -0.54 10.98 14.74; O118 -3.53 9.67 16.46; H126 -5.50 8.78 16.82; Zr127 -3.07 9.75 18.38; C128 -5.00 10.70 19.76; C129 -5.00 11.45 18.55; C130 -6.06 11.50 17.51; C131 -3.80 12.19 18.52; C132 -3.08 11.94 19.72; C133 -3.84 11.04 20.49; H134 -5.79 10.03 20.08; H135 -6.70 10.61 17.53; H136 -5.59 11.61 16.53; H137 -6.71 12.37 17.63; H138 -3.48 12.81 17.70; H139 -2.12 12.36 19.98; H140 -3.58 10.67 21.47; C141 -2.69 7.19 18.46; C142 -1.37 7.67 18.47; C143 -0.30 7.33 17.49; C144 -1.20 8.42 19.67; C145 -2.38 8.33 20.42; C146 -3.33 7.60 19.66; H147 -3.11 6.58 17.68; H148 -0.02 8.15 16.82; H149 -0.60 6.45 16.90; H150 0.62 7.03 18.01; H151 -0.29 8.92 19.97; H152 -2.54 8.75 21.40; H153 -4.34 7.36 19.96; C154 -1.13 10.79 17.68; H155 -0.72 10.00 17.04; H156 -1.46 11.66 17.11; H157 -0.35 11.11 18.37; C158 -6.73 7.94 18.17; O159 -5.45 8.33 17.69; H160 -7.47 8.73 18.05; H161 -6.62 7.71 19.23; H162 -7.10 7.03 17.67"}, "notes_on_the_results": {"doubts": ["The path's start lies 0.40 eV above the adsorbed complex. No path up to it was converged, so a higher saddle may lie there. Or a much easier way may start from that complex."]}, "run_times": ["search for the step's paths with the learned potential PET-MAD and D3(BJ) (162 atoms): 9,396 s on 16 vCPUs (AMD EPYC).", "first guesses at the step's saddles with the learned potential PET-MAD and D3(BJ) (162 atoms): 746 s on 16 vCPUs (AMD EPYC).", "searches for saddles and their ends with a learned potential, and not DFT, 3 runs (162 atoms): 38 to 341 s each on one shared H100.", "turning groups about their bonds, with no energies: 3 s on 4 vCPUs (AMD EPYC).", "relaxations with a learned potential, and not DFT, 2 runs (156 to 162 atoms): 41 to 65 s each on one shared H100.", "checks of the proposed structures with the learned potential PET-MAD and D3(BJ), 2 runs (162 atoms): 59 to 566 s each on 8 vCPUs (AMD EPYC, Intel Xeon).", "r²SCAN+rVV10 relaxation in VASP, with the learned potential PET-MAD choosing the steps, 11 runs (126 to 162 atoms): 531 to 5,261 s each on 32 vCPUs (AMD EPYC, Intel Xeon).", "r²SCAN+rVV10 single point in VASP, after a rough start in RPBE, 14 runs (126 to 162 atoms): 348 to 700 s each on 32 vCPUs (AMD EPYC, Intel Xeon).", "r²SCAN+rVV10 relaxation of a molecule in VASP, with the learned potential PET-MAD choosing the steps, 3 runs (6 to 36 atoms): 101 to 4,364 s each on 8 vCPUs (AMD EPYC, Intel Xeon).", "r²SCAN+rVV10 single point of a molecule in VASP, after a rough start in RPBE, 3 runs (6 to 36 atoms): 80 to 343 s each on 8 vCPUs (AMD EPYC).", "r²SCAN+rVV10 search for saddles and their ends in VASP, with the learned potential PET-MAD choosing the steps (162 atoms): 8,974 s on 32 vCPUs (AMD EPYC).", "search for the lowest product with the learned potential PET-MAD and D3(BJ) (162 atoms): 874 s on 16 vCPUs (AMD EPYC).", "relaxations with the learned potential PET-MAD and D3(BJ) (156 atoms): 227 s on 16 vCPUs (AMD EPYC).", "rev-vdW-DF2 single point of a molecule in VASP, after a rough start in RPBE, 2 runs (6 to 36 atoms): 38 to 2,372 s each on 8 vCPUs (AMD EPYC, Intel Xeon).", "RPBE single point of a molecule in VASP, after a rough start in RPBE, 2 runs (6 to 36 atoms): 22 to 488 s each on 8 vCPUs (AMD EPYC).", "HSE06-D3(BJ) single point of a molecule in VASP, after a rough start in RPBE, 2 runs (6 to 36 atoms): 37 to 182 s each on 8 vCPUs (AMD EPYC).", "rev-vdW-DF2 single point in VASP, after a rough start in RPBE, 5 runs (126 to 162 atoms): 282 to 617 s each on 16 vCPUs (AMD EPYC, Intel Xeon).", "RPBE single point in VASP, after a rough start in RPBE, 5 runs (126 to 162 atoms): 358 to 746 s each on 16 vCPUs (AMD EPYC, Intel Xeon).", "HSE06-D3(BJ) single point in VASP, after a rough start in RPBE, 5 runs (126 to 162 atoms): 1,065 to 2,091 s each on 32 vCPUs (AMD EPYC, Intel Xeon).", "r²SCAN+rVV10 force constants by finite differences in VASP, 5 runs (126 to 162 atoms): 3,626 to 14,635 s each on 32 vCPUs (AMD EPYC, Intel Xeon).", "r²SCAN+rVV10 force constants by finite differences in VASP, 2 runs (6 to 36 atoms): 899 to 4,053 s each on 8 vCPUs (AMD EPYC)."]}